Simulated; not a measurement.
{"formula": "Sm2Co15Ga2", "space_group": "R-3m", "property": "Bader charges", "method": {"name": "r²SCAN, with Bader's analysis of the density", "program": "our DFT code", "known_error": "In our tests on ten compounds of lanthanides with 4f in the core, our DFT code's charge on the lanthanide was 0.03 to 0.08 e higher than VASP's, and no other element's differed by more."}, "notes": ["Sites are numbered by element in the order of the structure's list, and are given only where an element's atoms differ by 0.05 e or more.", "A Bader charge is not an oxidation state: in a salt it's usually smaller, and in an alloy it also counts how the atoms share the space.", "Our own script averages the atoms' charges, and gives any maximum of the density on a bond between two like atoms of a non-metal or metalloid to those atoms.", "Electrons between the atoms, as in an electride, count as an atom's unless the density has a maximum there.", "The remaining notes are on the crystal's structure and ground state.", "Sm is calculated as trivalent, with its 4f electrons held in the core, so their moment and levels are left out. Its PAW file is pslibrary's, regenerated with an added f projector that was set by agreement with VASP.", "r²SCAN puts the magnetic metals Cr, Fe and Co too low in energy beside many of their compounds, so one that has been made can seem unstable, most of all where that element is among its competing phases.", "r²SCAN can give a metal moments that are too large, or that the real one lacks, and can choose the wrong order."], "structure": {"cell": {"a": 8.376, "c": 12.246}, "sites": [["Sm", "6c", 0, 0, 0.3516], ["Co", "9d", 0.5, 0, 0.5], ["Co", "18f", 0.2847, 0, 0], ["Co", "18h", 0.1655, 0.8345, 0.4834], ["Ga", "6c", 0, 0, 0.1051]], "relaxed_in": "r²SCAN", "starting_structure": "a calculated one from the Materials Project"}, "values": {"mean_charges_e": {"Sm": 1.5, "Co": -0.22, "Ga": 0.14}, "charges_of_unlike_sites_e": {"Co1": -0.26, "Co2": -0.18, "Co3": -0.24}, "mean_basin_volumes_Å3": {"Sm": 16.6, "Co": 12.6, "Ga": 12.8}}, "ground_state": {"method": "r²SCAN", "program": "our DFT code", "energy_above_hull_meV_per_atom": 83, "magnetic_order_without_4f_moments": "ferromagnetic"}, "run_times": {"this_property": ["Our DFT code, r²SCAN single point with Bader charges (19 atoms, 400 k-points, spin-polarised): 80 s on 16 vCPUs (AMD EPYC)."]}}